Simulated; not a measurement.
{"material": "amorphous Si₇₄Ba₂₆ oxide", "family": "silicate glasses and oxynitrides", "design": {"base": "Si", "second": "Ba", "second_percent": 26, "third": null, "third_percent": 0, "fourth": null, "fourth_percent": 0, "nitrogen": 0}, "nominal_atomic_percent": {"Ba": 9.49, "O": 63.5, "Si": 27.01}, "method": "One cell of this glass, which learned potentials quenched from the melt and DFT then relaxed. One cell's values scatter about the glass's. Springs kept the hot anions from pairing. So fast a quench leaves more disorder than a real glass has, and the composition may really crystallise or unmix. VASP then calculated the cells in r²SCAN+rVV10 at one k-point, without spin. A cell counts as relaxed if no force is over 0.15 eV/Å. A learned potential proposes how the ions follow a strain or a field, and directions in which it slides are pinned. That can leave one cell's modulus a fifth too high. The moduli are Voigt's averages, an upper bound. Neighbours are counted within 1.32 times the cation's usual distance to its three nearest anions, and their means are over the cations. The mean bond length averages each kind of bond's median. The formation energy is from the elements' crystals and molecules, whose runs had their own cutoff and k-meshes, with no correction. The electrons' responses are plain r²SCAN's. The spectrum is of independent electrons on a finer mesh, with the empty bands raised by HSE06's shift. Tauc's line is fitted where α is 30,000 to 200,000 per cm, and no gap is given where it ends well below the cells' lowest transitions. The index is at 633 nm, from ε∞ in a finite field, with that spectrum's dispersion.", "check_against_measurements": {"summary": "Against measurements on dense films and bulk glasses of oxides and oxynitrides, this method's mean error, and its root-mean-square error in a change, were: density 1% low and 5% (45 cases); Young's modulus 18% low and 21% (29 cases); index 1% high and 3% (34 cases); dielectric constant κ 3% low and 37% (76 cases); Tauc gap 13% low and 23% (31 cases, and 1 with no value). Over amorphous materials of all sorts, they were 1% high and 2% for 50 bond lengths, and 1% high and 13% for 53 coordination numbers. No formation energy or thermal conductivity was compared.", "properties": {"density": {"bar": "met", "least_change_taken_as_resolved": "12%"}, "Young's modulus": {"bar": "missed, with an error in a change of 21% (23% among films), against a bar of 11% and 64% for predicting no change", "least_change_taken_as_resolved": "26%"}, "refractive index": {"bar": "missed, with an error in a change of 4.1% among films, against a bar of 3.5% and 19% for predicting no change", "least_change_taken_as_resolved": "7%"}, "dielectric constant κ": {"bar": "missed, with an error in a change of 37% (45% among films), against a bar of 15% and 90% for predicting no change", "least_change_taken_as_resolved": "57%"}, "Tauc gap": {"bar": "missed, with an error in a change of 23%, against a bar of 9% and 39% for predicting no change", "least_change_taken_as_resolved": "26%"}, "mean bond length": {"bar": "missed, with an error in a change of 2.7% among films, against a bar of 2% and 22% for predicting no change", "least_change_taken_as_resolved": "4%"}, "mean coordination number": {"bar": "missed, with an error in a change of 13% (15% among films), against a bar of 10% and 69% for predicting no change", "least_change_taken_as_resolved": "17%"}}}, "atoms_in_the_cell": {"Ba": 10, "O": 64, "Si": 27}, "density_g_per_cm3": 3.435, "youngs_modulus_gpa": 63.047, "mean_coordination": 5.0, "mean_bond_length_angstrom": 2.135, "formation_energy_ev_per_atom": -3.096, "static_dielectric_constant": 6.74, "refractive_index": 1.6, "tauc_gap_ev": 6.253, "bulk_modulus_gpa": 43.809, "shear_modulus_gpa": 25.016, "electronic_dielectric_constant": 2.522, "hse06_gap_between_levels_at_gamma_ev": 5.5, "failures": [], "structure_from_the_learned_potential": {"cubic_cell_side_angstrom": 11.556, "positions_angstrom": {"Ba": [[8.492, 7.738, 3.65], [6.925, 4.372, 7.008], [9.326, 0.584, 9.438], [2.423, 3.378, 8.978], [1.095, 3.264, 5.421], [4.448, 7.536, 8.536], [5.742, 4.995, 2.952], [1.797, 11.264, 10.315], [11.196, 6.768, 7.545], [7.338, 8.799, 11.293]], "O": [[1.594, 8.285, 5.658], [11.027, 5.982, 1.613], [5.379, 3.498, 4.906], [8.585, 11.319, 0.513], [6.068, 2.846, 10.528], [10.973, 1.544, 7.0], [1.588, 0.862, 3.053], [5.985, 7.33, 4.032], [7.749, 8.825, 6.354], [1.145, 6.802, 3.488], [4.801, 10.793, 7.098], [7.704, 1.773, 1.908], [10.826, 10.583, 11.051], [5.14, 1.786, 6.849], [3.904, 6.948, 1.406], [6.158, 0.539, 0.058], [2.258, 8.678, 0.369], [0.524, 10.722, 6.4], [8.564, 6.442, 7.461], [10.883, 11.401, 2.004], [6.59, 10.838, 2.22], [3.218, 3.529, 6.602], [3.116, 2.838, 2.455], [9.577, 3.191, 3.096], [0.291, 7.024, 10.859], [4.224, 0.46, 2.551], [10.999, 0.673, 4.531], [9.904, 2.459, 0.518], [6.896, 8.107, 8.897], [0.917, 4.202, 2.929], [9.395, 6.09, 11.157], [3.388, 1.704, 4.784], [4.776, 4.846, 0.139], [10.526, 5.403, 4.127], [4.791, 8.757, 11.176], [9.455, 11.06, 6.514], [0.039, 1.89, 10.08], [2.986, 0.877, 8.242], [4.871, 4.764, 9.059], [4.487, 8.576, 5.989], [0.751, 10.065, 3.836], [2.333, 4.836, 0.925], [1.346, 5.747, 5.904], [3.694, 1.609, 10.923], [5.499, 0.642, 9.173], [11.401, 4.42, 11.024], [1.806, 8.536, 9.273], [7.958, 4.993, 4.334], [7.07, 5.243, 10.517], [2.863, 10.522, 5.28], [8.11, 4.228, 1.167], [5.401, 6.295, 6.484], [9.503, 9.11, 1.484], [11.384, 4.028, 7.671], [3.516, 6.666, 4.578], [5.308, 10.513, 4.419], [2.829, 6.465, 10.592], [8.936, 2.78, 8.202], [7.364, 6.691, 1.217], [4.242, 9.462, 2.147], [9.375, 8.902, 8.102], [0.989, 2.563, 0.857], [10.261, 8.673, 5.511], [9.69, 3.462, 5.726]], "Si": [[4.968, 7.181, 5.243], [4.514, 0.658, 7.857], [4.316, 2.721, 5.771], [5.678, 4.41, 10.364], [10.942, 5.887, 0.003], [3.856, 8.525, 0.872], [10.059, 10.468, 0.891], [5.078, 10.666, 2.835], [9.294, 9.412, 6.506], [10.865, 0.212, 6.09], [1.394, 9.841, 5.315], [3.117, 1.393, 3.233], [0.14, 5.647, 3.034], [3.494, 5.788, 0.362], [7.257, 0.383, 1.212], [9.339, 4.253, 4.342], [0.256, 11.504, 3.294], [8.858, 2.897, 1.682], [1.857, 3.558, 1.76], [11.331, 2.805, 11.337], [7.979, 5.588, 0.265], [1.95, 6.837, 4.939], [7.985, 7.888, 7.774], [1.741, 7.762, 10.636], [4.382, 10.139, 5.696], [10.187, 3.046, 7.285], [5.227, 1.432, 10.591]]}}, "structure_relaxed_by_dft": {"cubic_cell_side_angstrom": 11.511, "positions_angstrom": {"Ba": [[8.486, 7.691, 3.623], [6.921, 4.348, 6.988], [9.242, 0.499, 9.368], [2.391, 3.355, 8.968], [1.086, 3.23, 5.41], [4.437, 7.518, 8.507], [5.709, 4.999, 2.919], [1.761, 11.22, 10.242], [11.179, 6.764, 7.527], [7.334, 8.756, 11.264]], "O": [[1.603, 8.247, 5.642], [10.972, 5.948, 1.607], [5.357, 3.523, 4.886], [8.567, 11.251, 0.508], [6.029, 2.838, 10.543], [10.925, 1.538, 6.975], [1.615, 0.859, 3.018], [5.968, 7.343, 3.986], [7.72, 8.782, 6.32], [1.168, 6.773, 3.459], [4.805, 10.757, 7.092], [7.671, 1.734, 1.936], [10.78, 10.493, 10.97], [5.144, 1.796, 6.823], [3.835, 6.938, 1.412], [6.134, 0.514, 0.072], [2.218, 8.673, 0.352], [0.518, 10.681, 6.374], [8.561, 6.416, 7.456], [10.869, 11.354, 1.963], [6.581, 10.74, 2.209], [3.2, 3.524, 6.592], [3.128, 2.85, 2.42], [9.535, 3.178, 3.112], [0.267, 6.998, 10.8], [4.263, 0.492, 2.531], [10.974, 0.677, 4.488], [9.861, 2.416, 0.544], [6.871, 8.099, 8.87], [0.907, 4.165, 2.913], [9.334, 6.081, 11.115], [3.391, 1.71, 4.762], [4.738, 4.852, 0.139], [10.498, 5.389, 4.132], [4.774, 8.728, 11.15], [9.404, 11.023, 6.432], [11.509, 1.848, 10.015], [2.976, 0.891, 8.199], [4.83, 4.728, 9.013], [4.472, 8.545, 5.967], [0.77, 10.019, 3.808], [2.282, 4.828, 0.891], [1.345, 5.709, 5.876], [3.661, 1.589, 10.908], [5.488, 0.659, 9.151], [11.323, 4.385, 10.971], [1.768, 8.523, 9.2], [7.922, 4.995, 4.332], [7.025, 5.233, 10.467], [2.859, 10.501, 5.28], [8.065, 4.195, 1.163], [5.453, 6.3, 6.464], [9.487, 9.05, 1.494], [11.363, 4.012, 7.68], [3.531, 6.618, 4.571], [5.301, 10.496, 4.417], [2.799, 6.464, 10.525], [8.9, 2.754, 8.217], [7.309, 6.657, 1.233], [4.173, 9.448, 2.163], [9.346, 8.899, 8.069], [0.988, 2.529, 0.825], [10.246, 8.625, 5.487], [9.648, 3.47, 5.746]], "Si": [[4.98, 7.163, 5.218], [4.511, 0.673, 7.832], [4.305, 2.73, 5.754], [5.636, 4.395, 10.327], [10.88, 5.859, 11.505], [3.812, 8.513, 0.877], [10.039, 10.402, 0.872], [5.068, 10.623, 2.831], [9.264, 9.376, 6.464], [10.823, 0.222, 6.047], [1.398, 9.801, 5.294], [3.137, 1.409, 3.206], [0.146, 5.622, 3.023], [3.448, 5.786, 0.348], [7.241, 0.35, 1.216], [9.303, 4.247, 4.353], [0.281, 11.458, 3.254], [8.815, 2.869, 1.699], [1.842, 3.536, 1.729], [11.262, 2.765, 11.279], [7.928, 5.561, 0.269], [1.962, 6.802, 4.917], [7.96, 7.86, 7.748], [1.704, 7.755, 10.572], [4.378, 10.109, 5.69], [10.155, 3.039, 7.303], [5.198, 1.419, 10.581]]}}, "run_times": ["melt and quench on the learned potential PET-MAD-S 1.6 (with VASP's single points, to correct its pressure), 6 runs (99 to 101 atoms): 4,424 to 7,180 s each on 4 vCPUs (AMD EPYC, Intel Xeon).", "r²SCAN+rVV10 relaxation in VASP, 6 runs (99 to 101 atoms): 384 to 1,284 s each on 16 vCPUs (AMD EPYC, Intel Xeon).", "r²SCAN response to a field in VASP, 4 runs (99 to 101 atoms): 1,117 to 2,706 s each on 16 vCPUs (AMD EPYC, Intel Xeon).", "r²SCAN response to a field in VASP (again, by damped steps, as the Born charges had missed their sum rule) (99 atoms): 3,564 s on 16 vCPUs (AMD EPYC).", "r²SCAN+rVV10 force constants in VASP, 4 runs (99 to 101 atoms): 369 to 794 s each on 16 vCPUs (AMD EPYC, Intel Xeon).", "r²SCAN+rVV10 elastic constants in VASP, 6 runs (99 to 101 atoms): 745 to 1,370 s each on 16 vCPUs (AMD EPYC, Intel Xeon).", "HSE06 levels in VASP, 4 runs (99 to 101 atoms): 163 to 357 s each on 16 vCPUs (AMD EPYC, Intel Xeon).", "r²SCAN optical spectrum in VASP, 4 runs (99 to 101 atoms): 549 to 957 s each on 16 vCPUs (AMD EPYC, Intel Xeon)."]}